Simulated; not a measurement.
{"formula": "K2SrNiF6", "space_group": "Pmmn", "property": "relaxed structure and formation energy", "method": {"name": "r²SCAN+U (U = 2.4 eV on Ni)", "program": "dft", "known_error": "On oxides and halides with a U in our tests, it missed measured formation enthalpies by 0.03 eV per atom and volumes by 1% on average. Its competing phases and elements may have used any of our builds. Put on one zero, their energies agreed within 0.13 meV per atom in nine of ten, but about one magnetic run in fifty ended in another state."}, "notes": ["A learned potential took the relaxation's first steps, and DFT finished it. No distortion of lower symmetry was looked for, except any that an order of spins or orbitals brings, so the crystal may be unstable against one.", "The hull is built from a list of measured and predicted phases of these elements, in the same method. Most of those were relaxed by a learned potential and then loosely by DFT, which in a few left the potential's cell as it was.", "The energies of the metals with a U, and of O₂, F₂ and Cl₂, each have a shift that is fitted to measured formation enthalpies.", "In our tests on fluorides of Cr and Co, the method favoured the metal's higher valence by about 0.2 eV per metal atom, which bears on the energy above the hull.", "A label such as F1 counts that element's sites, in the structure's order.", "The formation energy is relative to bcc K, fcc Sr (ferromagnetic in r²SCAN, unlike the real metal; the moments lower that metal by about 8 meV per Sr atom), Ni's fitted energy and F₂'s fitted energy.", "Our list of phases has no other structure of this formula, so none was compared.", "Its gap is called direct or indirect in the zone of the magnetic cell, which is twice as large as the crystal's primitive cell and folds its bands.", "In our tests on five chlorides and bromides, the gap in r²SCAN with a U was up to 1.5 eV too narrow. We have tested no fluoride, whose gap may be several eV too narrow.", "r²SCAN+U can choose the wrong magnetic order, or give one to a crystal that really has none."], "caution": "Some of these results are doubtful; see the notes after them.", "structure": {"origin_choice": 2, "cell": {"a": 5.926, "b": 8.632, "c": 6.434}, "sites": [["K", "4e", 0.25, 0.0272, 0.1979], ["Sr", "2a", 0.25, 0.25, 0.7102], ["Ni", "2b", 0.25, 0.75, 0.7828], ["F", "4e", 0.25, 0.5177, 0.7844], ["F", "4f", 0.5034, 0.25, 0.429], ["F", "4f", 0.5157, 0.25, 0.9888]], "relaxed_in": "r²SCAN+U (U = 2.4 eV on Ni)", "before_relaxation": {"source": "a calculated one from the Alexandria database", "space_group": "Pmmn", "origin_choice": 2, "cell": {"a": 6.053, "b": 8.761, "c": 6.419}, "sites": [["K", "4e", 0.25, 0.0215, 0.2074], ["Sr", "2a", 0.25, 0.25, 0.7185], ["Ni", "2b", 0.25, 0.75, 0.7751], ["F", "4e", 0.25, 0.5177, 0.7787], ["F", "4f", 0.5067, 0.25, 0.4407], ["F", "4f", 0.5169, 0.25, 0.9946]]}}, "values": {"formation_energy_eV_per_atom": -3.134, "energy_above_hull_meV_per_atom": 78, "band_gap_eV": 5.38, "gap_is_direct": false, "least_direct_gap_eV": 5.39, "density_g_per_cm3": 3.42, "volume_Å3_per_atom": 16.46, "magnetic_order": "antiferromagnetic", "kind_of_order_is_decided_in_this_method": false, "net_moment_μB_per_formula_unit": 0.0, "dimensions_of_bonding": 3, "is_polar": false, "nearest_neighbours_Å": {"Ni–F": 2.0, "Sr–F": 2.35, "K–F": 2.69}, "neighbours": {"K": "9 F at 2.69 to 3.02 Å", "Sr": "6 F (2 at 2.35, 2 at 2.36 and 2 at 2.39 Å) [SrF₆ octahedron, angles 79 to 99°]", "Ni": "6 F (2 at 2.00, 2 at 2.01 and 2 at 2.02 Å) [NiF₆ octahedron, angles 87 to 94°]", "F1": "1 Ni at 2.01 Å, 1 Sr at 2.36 Å and 3 K (1 at 2.69 and 2 at 2.97 Å)", "F2": "1 Ni at 2.00 Å, 1 Sr at 2.35 Å and 2 K at 2.86 Å", "F3": "1 Ni at 2.02 Å, 1 Sr at 2.39 Å and 4 K (2 at 2.83 and 2 at 3.02 Å)"}, "shortest_distances_of_other_pairs_Å": {"K–Ni": 3.53, "K–Sr": 3.68, "K–K": 3.85}, "lowest_mixture_of_other_formulas": [{"formula": "K2NiF4", "space_group": "I4/mmm", "share_of_atoms": 0.7, "formation_energy_eV_per_atom": -2.765, "structure_is_from": "the Materials Project"}, {"formula": "SrF2", "space_group": "Fm-3m", "share_of_atoms": 0.3, "formation_energy_eV_per_atom": -4.254, "structure_is_from": "the Materials Project"}], "energy_above_that_mixture_meV_per_atom": 78}, "notes_on_the_results": {"notes": ["The lowest orders that were compared lie within 1 meV per magnetic atom of each other, so in this method the crystal would order only below about 10 K, if at all, unless other pairs of spins couple more strongly.", "Through its 6 F, Sr shares corners with 6 Ni. Through its 6 F, Ni shares corners with 6 Sr. That count leaves out K.", "The magnetic order is undecided, since the lowest states are too close to rank with confidence.", "Occupations of the d shells' natural orbitals, out of 1 for each spin, with U = 2.4 eV on Ni: Ni, majority 1.00 × 5 and minority 1.00 × 3, 0.10 × 2."]}, "run_times": {"relaxation_and_ground_state": ["The learned potential PET-OMat, first guess at the structure, which DFT may not use (20 atoms): 7 s on 4 vCPUs (AMD EPYC).", "r²SCAN+U single point, 8 runs: from 15 s (20 atoms, 24 k-points, spin-polarised, light settings) to 33 s (20 atoms, 32 k-points, spin-polarised, light settings) on 4 vCPUs (Intel Xeon), summing to 3.1 min.", "r²SCAN+U single point, 7 runs (spin-polarised): from 6 s (40 atoms, 12 k-points, light settings) to 59 s (40 atoms, 80 k-points) on 16 vCPUs, summing to 2.4 min.", "r²SCAN+U relaxation (20 atoms, 36 k-points, spin-polarised, 6 steps): 13 s on 16 vCPUs (Intel Xeon).", "r²SCAN+U single point with band energies, 2 runs (40 atoms, 80 k-points, spin-polarised): 74 s (bands at 56 k-points) and 2.4 min (bands at 89 k-points) on 16 vCPUs (Intel Xeon).", "Together these used 1.9 vCPU-hours."]}}